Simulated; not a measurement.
{"formula": "Ba2ZnSi2O7", "space_group": "C2/c", "property": "point defect", "of": {"defect": "Zn on Ba's site"}, "method": {"name": "r²SCAN supercell at one k-point, searched from several starting structures in PBEsol, corrected for its size, and set against HSE06's band edges", "program": "VASP 6.6.1, with our DFT code for the band edges and the permittivity, and pydefect 0.10.1 for the correction", "known_error": "This sort of defect wasn't checked systematically, but donors' levels deeper than 0.1 eV were 0.4 eV from measured ones on average, and anion vacancies' 0.6 eV, and localised holes were up to 0.8 eV too deep; formation energies were 0.5 eV off for Schottky and Frenkel pairs, nearly all in halides, and a like calculation of neutral oxygen vacancies was 0.8 eV off."}, "notes": ["Charges from +2 to −2 were calculated, in a supercell of 72 atoms whose images lie 9.6 Å apart. There, at one mean-value k-point, away from Γ, VASP relaxed 18 defect structures with PBEsol, and then, with r²SCAN, the best at each charge that the defect held. A relaxation stops, often at its first step in the second functional, once it is predicted to gain under 4 meV more in the first or 8 meV in the second, and that gain is counted. One that runs out of steps may have up to 50 meV left. The size correction (after Kumagai and Oba) uses a static permittivity of 7.6 to 9.8 by axis.", "An electron that might trap itself beside it wasn't sought. Only the nearest neighbours are listed, so longer bonds may be left out. HSE06 often makes so wide a gap too narrow, by a few tenths of an eV or, in the widest, by over 2 eV, so levels may lie further from one edge or both than is given, and one just inside the true gap may be missed. The edges' error also passes into the formation energies of charged states, and of those with a shallow or localised carrier.", "The remaining notes are on the crystal's structure and ground state.", "The gap in r²SCAN is typically 20 to 30% too narrow, by our tests."], "caution": "Some of these results are doubtful; see the notes after them.", "values": {"host_band_gap_eV": 5.92, "stable_charges": [1, 0, -1, -2], "transition_levels": [{"charges": "+1/0", "above_valence_band_eV": 1.11, "below_conduction_band_eV": 4.81, "kind": "hole localised at the defect"}, {"charges": "0/-1", "above_valence_band_eV": 4.43, "below_conduction_band_eV": 1.48}, {"charges": "-1/-2", "above_valence_band_eV": 4.74, "below_conduction_band_eV": 1.17}], "formation_energy_with_fermi_level_at_valence_band_top_eV": {"+1": 0.68, "0": 1.79, "-1": 6.22, "-2": 10.96}, "formation_energy_with_fermi_level_in_mid_gap_eV": 1.79, "growth_for_these_energies": {"favours_the_defect": "most", "chemical_potentials_from_elements_at_0_K_eV": {"Zn": 0.0, "Ba": -3.81}, "in_equilibrium_with": ["solid BaZn₂Si₂O₇ from the Materials Project"]}, "opposite_growth": {"chemical_potentials_from_elements_at_0_K_eV": {"Zn": -2.46, "Ba": -5.53}, "in_equilibrium_with": ["solid BaSiO₃ from the Materials Project", "solid Ba₂SiO₄ from the Materials Project"], "adds_to_formation_energy_eV": 0.73}, "unpaired_electrons": {"+1": 1, "0": 0, "-1": 1, "-2": 0}, "capture_of_a_carrier": {"charge_before": -1, "captures": "hole", "zero_phonon_line_eV": 4.43, "relaxation_energy_eV": 1.59, "mean_phonon_energy_meV": 43, "huang_rhys_factor": null, "classical_barrier_to_nonradiative_capture_eV": 1.27, "emission_peak_if_radiative_eV": 2.84, "emission_width_at_300_K_eV": 0.75}}, "structure": {"cell": {"a": 8.44, "b": 10.74, "c": 8.448, "beta": 111.07}, "sites": [["Ba", "8f", 0.2263, 0.0424, 0.4738], ["Zn", "4e", 0, 0.7416, 0.25], ["Si", "8f", 0.1141, 0.2816, 0.1371], ["O", "4e", 0, 0.3333, 0.25], ["O", "8f", 0.0286, 0.3525, 0.9555], ["O", "8f", 0.1093, 0.1323, 0.1322], ["O", "8f", 0.199, 0.1573, 0.7649]], "relaxed_in": "r²SCAN", "starting_structure": "a measured one from the Crystallography Open Database"}, "ground_state": {"method": "r²SCAN", "program": "our DFT code", "energy_above_hull_meV_per_atom": 0, "magnetic_order": "none"}, "notes_on_the_results": {"notes": ["Aligned by the mean electrostatic potential, HSE06's valence-band top lies 0.87 eV below r²SCAN's, and its conduction-band bottom 0.30 eV above r²SCAN's, whose gap is 4.74 eV with the supercell's settings. Unless it is said below, a deep level stays put while those edges move, so its depth changes by that edge's shift.", "At the level (+1/0) the hole is localised on a single O (one with 1 Ba, 1 Si and 1 Zn neighbours). Its energy is taken from the orbital that it empties, in the distorted cell with that orbital filled, since r²SCAN would spread it out, and moves with the valence-band top from r²SCAN to HSE06.", "At a charge of 0, it has 4 O at 1.95 to 2.99 Å, where Ba had 8 O at 2.69 to 2.95 Å (of which 4 O are now 3.35 to 4.08 Å away), and lies 1.2 Å off the site. At a charge of −1, with one unpaired electron and 65% of the atoms' spin on one Zn, it has 3 O at 2.07 to 2.29 Å, where Ba had 8 O at 2.69 to 2.95 Å (of which 5 O are now 3.21 to 3.60 Å away), and lies 0.8 Å off the site. At a charge of −2, it has 9 O at 2.96 to 3.52 Å and 3 Si at 3.45 to 3.59 Å, where Ba had 8 O at 2.69 to 2.95 Å and 2 Si at 3.60 to 3.72 Å, and lies 0.3 Å off the site. At a charge of +1 the defect has the localised hole. 62% of its orbital is on one O, with 22% on another O nearby. The first O's bond to Si, of 1.61 Å, lengthens by 0.05 Å, its bond to Zn, of 1.91 Å, lengthens by 0.07 Å, and its bond to Ba, of 2.68 Å, lengthens by 0.18 Å.", "At a charge of −1 the defect can capture a hole from the valence-band top, which frees 4.43 eV. The atoms then move, by 10.8 amu^½ Å in mass-weighted distance, and give 1.59 eV to phonons, so the emission peaks at 2.84 eV. Of that relaxation, 0.40 eV is the correction for the cell's size, mostly for the ions' polarisation beyond it. The motion and its forces are only those within the cell. By the forces that set off that motion, the phonons' mean energy is 43 meV, and so the Huang–Rhys factor is 37. That makes the band 0.62 eV wide at half its height in the cold, and 0.75 eV at 300 K. The two states' parabolas cross 1.3 eV up, which is the classical barrier to capture without light. Any error in HSE06's gap passes into these energies. Stiff modes rule the phonons' mean energy, and far softer ones the atoms' motion, so that Huang–Rhys factor can't be trusted. The hole is taken from its band's edge, though by this method it first traps itself in this crystal, by 0.57 eV, which would lower the zero-phonon line by as much. In our tests in GaN, this method's emission peaks were 0.15 to 0.9 eV too low.", "By this method a hole also traps itself in the perfect crystal, by 0.57 eV, so no more than the rest of its depth binds it to the defect.", "With the Fermi level at the valence-band top, the formation energy is 2.62 eV at a charge of +2. By these runs that charge is never stable, and in a larger cell the defect may not keep it.", "O₂ is taken as no richer than at 1000 K and 1 bar, and all else is at 0 K. With the Fermi level less than 0.43 eV below the conduction-band bottom its energy is below zero, so it would form until it had pushed the Fermi level back."]}, "run_times": {"this_property": ["Our DFT code, r²SCAN single point (24 atoms, 30 k-points): 13 s on 4 vCPUs (AMD EPYC).", "Our DFT code, HSE06 single point with band energies (24 atoms, 18 k-points, bands at 1 k-point): 77 s on 16 vCPUs (AMD EPYC).", "Our DFT code, r²SCAN single point with band energies (24 atoms, 63 k-points, bands at 4 k-points): 9 s on 16 vCPUs (AMD EPYC).", "Our DFT code, r²SCAN DFPT Γ-point phonons, permittivity and Born charges with their ground state (24 atoms, 30 k-points, further k-points of its own for the field's response): 55 s on 16 vCPUs (Intel Xeon).", "pydefect, finite-size charge corrections, 27 runs: 2 to 6 s each on 4 vCPUs (AMD EPYC), summing to 85 s.", "Its runs, timed or not, include those on the perfect crystal, and any on an element, but not those behind its hull of competing phases."]}}